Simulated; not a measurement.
{"formula": "Sr3Sc2O6", "space_group": "I4/mmm", "property": "point defect", "of": {"defect": "Sc on Sr's site", "site": ["Sr", "2a", 0, 0, 0]}, "method": {"name": "HSE06 supercell at one k-point, with the atoms held where r²SCAN left them after a search in PBEsol, and corrected for its size", "program": "VASP 6.6.1, with our DFT code for the band gap and the permittivities, and pydefect 0.10.1 for the correction"}, "notes": ["Only the nearest neighbours are listed, so longer bonds may be left out.", "The remaining notes are on the crystal's structure and ground state.", "The gap in r²SCAN is typically 20 to 30% too narrow, by our tests."], "caution": "Some of these results are doubtful; see the notes after them.", "values": {"host_band_gap_eV": 4.04, "stable_charges": [1, 0], "further_charges_may_be_stable": true, "transition_levels": [{"charges": "+1/0", "above_valence_band_eV": null, "below_conduction_band_eV": null}]}, "structure": {"cell": {"a": 4.056, "c": 20.066}, "sites": [["Sr", "2a", 0, 0, 0], ["Sr", "4e", 0, 0, 0.1811], ["Sc", "4e", 0, 0, 0.3986], ["O", "4e", 0, 0, 0.3013], ["O", "8g", 0, 0.5, 0.0826]], "relaxed_in": "r²SCAN", "starting_structure": "a calculated one, made by putting other elements into a structure from the Materials Project or the Crystallography Open Database and relaxing it with the learned potential PET-OMat"}, "ground_state": {"method": "r²SCAN", "program": "our DFT code", "energy_above_hull_meV_per_atom": 35, "magnetic_order": "none"}, "notes_on_the_results": {"notes": ["Charges from +1 to −1 were calculated, in a supercell of 99 atoms whose images lie 12.2 Å apart. There, at one mean-value k-point, away from Γ, VASP relaxed ten defect structures with PBEsol, and then, with r²SCAN, the best at each charge that the defect held. A relaxation stops, often at its first step in the second functional, once it is predicted to gain under 4 meV more in the first or 8 meV in the second, and that gain is counted. One that runs out of steps may have up to 50 meV left. The size correction (after Kumagai and Oba) uses a static permittivity of 14 to 30 by axis. Of two sites it is on the one that is lowest at a charge of +1, by 0.04 eV in PBEsol. Its other charges were started only there, and on another site its levels may differ.", "VASP then ran HSE06 on two of the defect's structures and on the perfect cell, with the atoms held. Those are the states that were stable in r²SCAN or might become so, with any other spin that lay lowest in PBEsol but that neither of the two could hold, and the hybrid hasn't tested any other charge. The valence-band top is the perfect cell's highest level, moved by r²SCAN's step from its k-point to the true top, and the gap of 4.0 eV is HSE06's by our DFT code.", "As the Fermi level rises through the gap, the defect's charge goes from +1 to 0. (+1/0) isn't settled: at a charge of 0, the study in r²SCAN, with self-interaction taken out, traps its electron, and the hybrid binds it less than that study does, and by under 0.6 eV if at all, on a structure from that study. It isn't known whether the defect can turn negative.", "Counting from the valence-band top, the study from r²SCAN's energies, in the same gap, has (+1/0) at 3.70 eV. That study's energy at a charge of 0 isn't plain r²SCAN's, whose self-interaction tends to spread a carrier. The trapped electron's energy is taken from its orbital, as calculated in the same structure without that carrier. Not all of that study's levels are settled.", "At a charge of +1, it has 5 O at 2.08 to 2.21 Å, where Sr had 8 O at 2.62 Å (of which 3 O are now 3.11 to 3.40 Å away), and lies 0.4 Å off the site.", "With self-interaction taken out, the study in r²SCAN traps an electron 0.34 eV from the conduction-band bottom, at a charge of 0. Methods can differ by half an eV or more on such a carrier, even on one structure.", "Where Sc has a partly filled d or f shell, its levels are less sure, since its structures and spins come from semilocal functionals, and a hybrid too can misplace such a shell. At a charge of −1 the extra electrons spread widely from each of the search's usual starting structures that settled in PBEsol, whose conduction band lies too low. So three distorted starting structures were relaxed again at a k-point where that band lies 0.34 eV higher. None gave a settled structure with those electrons localised in the gap. A DX centre isn't ruled out.", "These further numbers aren't settled. A state at a charge of 0 isn't counted, since a carrier is bound less than in r²SCAN with its self-interaction taken out. If it is counted, then by HSE06's own states, at +1 and 0, (+1/0) lies 0.08 eV below the conduction-band bottom.", "No starting structure put a second electron into the first one's distortion, so a state with two may lie lower than any here, which would deepen its level or add one.", "HSE06 often makes so wide a gap too narrow, by a few tenths of an eV or, in the widest, by over 2 eV, so levels may lie further from one edge or both than is given, and one just inside the true gap may be missed."], "on_the_method": {"known_error": "This sort of defect wasn't checked systematically, but donors' levels deeper than 0.1 eV were 0.3 eV from measured ones on average, and anion vacancies' 0.5 eV."}}, "run_times": {"this_property": ["Our DFT code, r²SCAN single point (11 atoms, 64 k-points): 7 s on 4 vCPUs (AMD EPYC).", "Our DFT code, HSE06 single point with band energies (11 atoms, 49 k-points, bands at 2 k-points): 30 s on 16 vCPUs (AMD EPYC).", "Our DFT code, r²SCAN single point with band energies (11 atoms, 147 k-points, bands at 4 k-points): 10 s on 4 vCPUs (AMD EPYC).", "Our DFT code, r²SCAN DFPT Γ-point phonons, permittivity and Born charges with their ground state (11 atoms, 64 k-points, further k-points of its own for the field's response): 15 s on 16 vCPUs (AMD EPYC).", "pydefect, finite-size charge corrections, 17 runs: 2 to 5 s each on 4 vCPUs, summing to 45 s.", "Its runs, timed or not, include those on the perfect crystal, and the semilocal search for the defect's structures."]}}